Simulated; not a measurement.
{"title": "CH₃F breaking its C–F bond, on bare monoclinic HfO₂(001)", "sort": "an etchant's dissociation", "process": "chemical etching, by neutral molecules or atoms in a vacuum, with no ions, light or solvent", "equation": "the surface + CH₃F(g) → CH₃ (on 1 O) + F (on 1 Hf), with the surface's Hf87–O92 formed, and Hf85–O92 parted", "notation": "A star marks an atom that is bound to the rest of the solid, a dot a dangling bond, and (g) one molecule or atom in the gas.", "surface": "bare monoclinic HfO₂(001).", "molecules": ["CH₃F, fluoromethane"], "series": [{"series": "A molecule breaks one of its bonds on a bare surface (the surface: bare monoclinic HfO₂(001))", "what_changes": "the etchant", "here": "CH₃F"}, {"series": "A molecule breaks one of its bonds on a bare surface (the etchant: CH₃F)", "what_changes": "the surface and its site", "here": "bare monoclinic HfO₂(001)"}], "method": {"slab": "The slab was cut from the bulk crystal, with 4 trilayers, of which the lowest is held. Its back is bare and relaxed. For this record DFT relaxed all but the 24 held atoms of the slab's 96 (Hf₃₂O₆₄), in a periodic cell of 10.18 by 10.37 Å at 90° (1.06 nm²) that is 25 Å high.", "dft": "Plane-wave PAW DFT, with a cutoff of 570 eV (around which the plane waves fade out), the Γ point alone, Gaussian smearing of 0.01 eV and a dipole correction. Each gas is one molecule in a box, at the same cutoff. Structures were converged on r²SCAN+rVV10's own forces, to 0.03 eV/Å unless a doubt says otherwise, by our optimiser, in which a learned potential only chooses the next point. Each energy is then a single point with a search for lower electronic states, magnetic ones included. The values in HSE06-D3(BJ), rev-vdW-DF2, RPBE and ωB97M-V are such single points on r²SCAN+rVV10's structures, and not those methods' own minima or saddles. RPBE has no dispersion term, so can put a state that dispersion binds, as it does a large adsorbed molecule, far too high.", "search": "Paths were searched with the potential PET-MAD (PET-MAD-S 1.6, learned from r²SCAN without spin), with D3(BJ) added. From 9 choices of reacting atoms it relaxed 112 poses with the bonds half made, tried to climb from 17 of them to saddles, and drove the bonds from 10 other starts, and found 14 paths, repeats included. 3 of the lowest paths were then tried in DFT. Each saddle has a negative curvature in DFT, and was followed down on both sides. A lower path, or another reaction altogether, may exist. Any barrier between the gas and the path's start wasn't searched for in DFT. Beside those counts, a second search from 40 new starts, with another learned potential, offered DFT no further path. The lowest product was sought from poses of the whole gas, and then by 655 relaxations in another learned potential, with the fragments set down at random sites or as in like cases' products. DFT relaxed 4 of the forms that those searches gave. The times that are listed leave out those searches' runs on the potentials. ", "zero_point_terms": "They are harmonic, from the vibrations of 13 atoms at and around the reacting bonds, with all the others held.", "warnings": "The optimiser's points go through the program's interface for dynamics, which can warn of a trajectory's energy whenever the search jumps to an unrelated structure. A real change of electronic state at a given structure shows against its single point, and is then listed as a doubt."}, "known_errors": ["This sort of step hasn't been checked against measurements. Where 17 saddles from the same search were set against experiments, mostly for small molecules on silicon and metals, r²SCAN+rVV10's energy from the gas was off by 0.38 eV on average (70% of their mean size), and too low in 16.", "In a random 44 steps with a whole barrier, a harder search from another seed moved that by a mean 0.04 eV (3%), and lowered no highest saddle by over 0.05 eV, but in two it found only a barrier 0.3 or 0.5 eV (5 or 48%) higher. Of eight with a partial or stray path, it lowered one by 1.05 eV (75% of those barriers' mean). Of 11 with no barrier, it gave a saddle in one. ", "Energies are electronic ones, extrapolated to no smearing, with no zero-point, thermal or entropy terms and no spin–orbit coupling. They hold for this slab and coverage, and the slab's size wasn't varied for this case.", "The usual search tries only some starts, at nearby pairs of sites, so for a dissociation it can miss a much easier route, such as an attack from another side or by a farther atom."], "doubts": ["Some of these results are doubtful; see the notes after them."], "reacting_bonds": {"mechanism_searched": "One C–F bond parts. The halves were drawn towards open atoms of the surface, but are free to end anywhere, or to part further.", "site_and_mechanism": "with F drawn to Hf and C to O", "bonds_to_break": ["F101–C97"], "pairs_that_the_search_drew_together": ["Hf85–F101", "O92–C97"]}, "outcome": "Two saddles were found on the path. By intermediate 1, before the gas splits, the slab's own bonds have changed (Hf87–O92 formed, and Hf85–O92 parted). That is one of the two moves that lead to a lower form of the slab, though in r²SCAN+rVV10 it costs 0.1 to 0.2 eV by itself. The highest saddle comes before the splitting's own, which lies at -0.61 eV in r²SCAN+rVV10. At saddle 2 O92–C97 is 2.14 Å and the angle O92–C97–F101 is 171°, so O92 attacks from behind the bond. ", "values": [{"quantity": "barrier", "definition": "The energy of saddle 2 less that of intermediate 1. It's the path's largest rise from a minimum to a later saddle. In intermediate 1 the slab's own bonds have already changed (Hf87–O92 formed, and Hf85–O92 parted), so this value leaves out the way there. The lowest state found without it lies at -0.93 eV in r²SCAN+rVV10, against -1.17 eV.", "eV": {"r²SCAN+rVV10": 0.56, "HSE06-D3(BJ)": 0.73, "rev-vdW-DF2": 0.6, "RPBE": 0.9, "ωB97M-V": 0.73}, "agreement": "The slab's 4 methods with dispersion span 0.17 eV, or 30% of r²SCAN+rVV10's value.", "zero_point_term_to_add_eV": {"r²SCAN+rVV10": -0.03}}, {"quantity": "saddle's energy from the gas", "definition": "The energy of saddle 1 less that of the reactants apart. It's negative where the saddle lies below the gas's level. Each method takes its own largest such value, among the sound states that it calculated, so in RPBE and ωB97M-V it's from the reactants apart to saddle 2.", "eV": {"r²SCAN+rVV10": -0.46, "HSE06-D3(BJ)": -0.34, "rev-vdW-DF2": -0.27, "RPBE": 0.56, "ωB97M-V": -0.38}, "agreement": "The slab's 4 methods with dispersion agree on the sign, and span 0.19 eV, or 41% of r²SCAN+rVV10's value. RPBE, without dispersion, has the opposite sign to r²SCAN+rVV10.", "zero_point_term_to_add_eV": {"r²SCAN+rVV10": 0.04}}, {"quantity": "reverse barrier", "definition": "The energy of saddle 1 less that of the path's end. It's the largest such rise on the way back from the path's end. Each method takes its own largest such value, among the sound states that it calculated, so in RPBE and ωB97M-V it's from the path's end to saddle 2.", "eV": {"r²SCAN+rVV10": 2.69, "HSE06-D3(BJ)": 2.8, "rev-vdW-DF2": 2.53, "RPBE": 2.74, "ωB97M-V": 2.76}, "agreement": "The slab's 4 methods with dispersion span 0.27 eV, or 10% of r²SCAN+rVV10's value.", "zero_point_term_to_add_eV": {"r²SCAN+rVV10": -0.03}}, {"quantity": "adsorption energy", "definition": "The energy of intermediate 1 less that of the reactants apart. It's negative where the gas binds, before it reacts. Only places near the reacting sites were searched. In intermediate 1 the slab's own bonds have already changed (Hf87–O92 formed, and Hf85–O92 parted), so this value includes that change. The lowest state found without it lies at -0.93 eV in r²SCAN+rVV10, against -1.17 eV.", "eV": {"r²SCAN+rVV10": -1.17, "HSE06-D3(BJ)": -1.12, "rev-vdW-DF2": -0.9, "RPBE": -0.34, "ωB97M-V": -1.11}, "agreement": "The slab's 4 methods with dispersion agree on the sign, and span 0.27 eV, or 23% of r²SCAN+rVV10's value. RPBE, without dispersion, has the same sign as r²SCAN+rVV10.", "zero_point_term_to_add_eV": {"r²SCAN+rVV10": 0.07}}, {"quantity": "reaction energy", "definition": "The energy of the path's end less that of the reactants apart. It's negative where the step releases energy. The product is the minimum in which this path ends, and may not be the lowest.", "eV": {"r²SCAN+rVV10": -3.14, "HSE06-D3(BJ)": -3.14, "rev-vdW-DF2": -2.81, "RPBE": -2.17, "ωB97M-V": -3.14}, "agreement": "The slab's 4 methods with dispersion agree on the sign, and span 0.33 eV, or 11% of r²SCAN+rVV10's value. RPBE, without dispersion, has the same sign as r²SCAN+rVV10.", "zero_point_term_to_add_eV": {"r²SCAN+rVV10": 0.07}}], "rate_constants": {"about": "log₁₀ of rates in s⁻¹ over one saddle at one site, by harmonic transition-state theory. Each takes its method's energies, and r²SCAN+rVV10's quantum vibrations of the atoms that the zero-point terms cover, with those under 50 cm⁻¹ raised to that. The spread is that of the methods with dispersion. It isn't the whole error, since tunnelling, other paths, anharmonic motion and the other atoms' entropy are left out. None is given where a barrier is too low for the theory, or from a molecule that the method binds by under 3kT. They haven't been checked against measurements, and aren't rates of growth or etching. The splitting's own saddle (saddle 2) can be slower to cross than the highest one, above all at high temperatures.", "tables": [{"of": "From the gas over saddle 1. It's for a free site and an ideal gas at 1 Torr, and holds while adsorbed molecules mostly desorb again. None is given where they would mostly fill the site. In RPBE and ωB97M-V another of the path's rises is larger, so there the step can be slower than this.", "rates": [{"celsius": 250, "log10_per_second": {"r²SCAN+rVV10": null, "HSE06-D3(BJ)": 4.8, "rev-vdW-DF2": 4.2, "RPBE": -1.1, "ωB97M-V": null}}, {"celsius": 600, "log10_per_second": {"r²SCAN+rVV10": 4.7, "HSE06-D3(BJ)": 4.0, "rev-vdW-DF2": 3.6, "RPBE": 0.4, "ωB97M-V": 4.6}, "spread_in_decades": 1.1}]}, {"of": "From intermediate 1 over saddle 2. The molecule can desorb instead, so this doesn't rank gases by how readily they react.", "rates": [{"celsius": 25, "log10_per_second": {"r²SCAN+rVV10": 2.9, "HSE06-D3(BJ)": 0.0, "rev-vdW-DF2": 2.2, "RPBE": -2.7, "ωB97M-V": 0.1}, "spread_in_decades": 2.9}, {"celsius": 250, "log10_per_second": {"r²SCAN+rVV10": 6.9, "HSE06-D3(BJ)": 5.2, "rev-vdW-DF2": 6.5, "RPBE": 3.6, "ωB97M-V": 5.2}, "spread_in_decades": 1.7}, {"celsius": 600, "log10_per_second": {"r²SCAN+rVV10": 9.0, "HSE06-D3(BJ)": 8.0, "rev-vdW-DF2": 8.7, "RPBE": 7.0, "ωB97M-V": 8.0}, "spread_in_decades": 1.0}]}, {"of": "Backwards from the path's end over saddle 1. In RPBE and ωB97M-V another of the path's rises is larger, so there the step can be slower than this.", "rates": [{"celsius": 25, "log10_per_second": {"r²SCAN+rVV10": -32.2, "HSE06-D3(BJ)": -34.2, "rev-vdW-DF2": -29.7, "RPBE": -28.3, "ωB97M-V": -32.5}, "spread_in_decades": 4.5}, {"celsius": 250, "log10_per_second": {"r²SCAN+rVV10": -12.8, "HSE06-D3(BJ)": -13.9, "rev-vdW-DF2": -11.3, "RPBE": -10.5, "ωB97M-V": -12.9}, "spread_in_decades": 2.6}, {"celsius": 600, "log10_per_second": {"r²SCAN+rVV10": -2.4, "HSE06-D3(BJ)": -3.1, "rev-vdW-DF2": -1.5, "RPBE": -1.1, "ωB97M-V": -2.5}, "spread_in_decades": 1.6}]}]}, "notes": ["Where two minima follow each other on the path, the saddle between them wasn't located. They can differ in conformation or in bonding.", "No saddle was located between intermediate 2 and the path's end. But a chain of 11 DFT points joins them, in steps of at most 0.45 Å for an atom and 0.15 Å for a bond, and in r²SCAN+rVV10 its top lies at -2.94 eV, against -0.46 eV for saddle 1.", "A separate search over sites and conformers found no product of this equation alone that lies more than 0.1 eV below this path's."], "states": {"about": "All of these are r²SCAN+rVV10's, unless a key names another method. An atom's number is its place in the cell, and a bonded neighbour is any atom within about 1.3 times the sum of the covalent radii, which at a saddle can be a mere contact. Energies count from the surface before the step, with any arriving gas far away. An imaginary wavenumber is from DFT's curvature along a direction that the optimiser's model gave, so its size is a lower limit. Stiff vibrations are the harmonic ones above 1300 cm⁻¹, of the atoms around the reacting bonds alone. A slab's gap and edges are those of the whole thin slab at its k-points, surface states and underside included, so they aren't the material's own. Where a molecule has no bound empty level, its LUMO is a state of its box. The dipole is the whole cell's, and is positive where its positive end is on top.", "in_order": [{"state": "the surface before the step", "is": "a minimum", "bonded_neighbours_Å": {"Hf85": "O77 1.95, O93 1.98, O74 2.06, O92 2.08, O69 2.26", "O92": "Hf84 1.99, Hf85 2.08"}, "bader_charges_e": {"Hf85": 2.65, "O92": -1.32}, "gap_eV": {"r²SCAN+rVV10": 4.24, "HSE06-D3(BJ)": 5.33}, "band_edges_from_the_vacuum_eV": {"r²SCAN+rVV10": {"highest_filled": -7.39, "lowest_empty": -3.15}, "HSE06-D3(BJ)": {"highest_filled": -8.09, "lowest_empty": -2.75}}, "dipole_e_Å": 0.0}, {"state": "the arriving gas", "is": "a molecule of CH₃F", "lengths_Å": {"F101–C97": 1.39}, "stiff_vibrations_per_cm": [1481, 1491, 1491, 3025, 3110, 3112], "bonded_neighbours_Å": {"C97": "H99 1.09, H100 1.09, H98 1.09, F101 1.39", "F101": "C97 1.39"}, "bader_charges_e": {"C97": 0.62, "F101": -0.67}, "homo_lumo_gap_eV": {"r²SCAN+rVV10": 8.36, "HSE06-D3(BJ)": 9.09}}, {"state": "the path's start", "is": "a minimum", "energy_eV": -0.93, "lengths_Å": {"F101–C97": 1.45, "Hf85–F101": 2.33, "O92–C97": 3.09}, "stiff_vibrations_per_cm": [1442, 1458, 1499, 3073, 3192, 3203], "bonded_neighbours_Å": {"Hf85": "O77 1.97, O93 2.00, O74 2.07, O92 2.13, O69 2.26, F101 2.33", "O92": "Hf84 1.98, Hf85 2.13", "C97": "H98 1.08, H99 1.08, H100 1.09, F101 1.45", "F101": "C97 1.45, Hf85 2.33, Hf82 2.68"}, "bader_charges_e": {"Hf85": 2.69, "O92": -1.33, "C97": 0.44, "F101": -0.7, "sum over the atoms from the gas": 0.0}, "gap_eV": {"r²SCAN+rVV10": 4.26, "HSE06-D3(BJ)": 5.36}, "dipole_e_Å": 0.5, "other_bonds_since_the_reactants": "Hf82–F101 formed"}, {"state": "saddle 1", "is": "a saddle", "energy_eV": -0.46, "lengths_Å": {"F101–C97": 1.46, "Hf85–F101": 2.23, "O92–C97": 3.09}, "imaginary_wavenumber_per_cm": 139, "stiff_vibrations_per_cm": [1444, 1465, 1499, 3067, 3183, 3192], "bonded_neighbours_Å": {"Hf85": "O93 1.93, O77 1.94, O74 2.04, O69 2.19, F101 2.23", "O92": "Hf84 1.92", "C97": "H99 1.08, H98 1.09, H100 1.09, F101 1.46", "F101": "C97 1.46, Hf85 2.23"}, "bader_charges_e": {"Hf85": 2.67, "O92": -1.33, "C97": 0.42, "F101": -0.69, "sum over the atoms from the gas": 0.01}, "gap_eV": {"r²SCAN+rVV10": 4.21, "HSE06-D3(BJ)": 5.3}, "dipole_e_Å": 0.43, "other_bonds_since_the_reactants": "Hf85–O92 parted"}, {"state": "intermediate 1", "is": "a minimum", "energy_eV": -1.17, "lengths_Å": {"F101–C97": 1.46, "Hf85–F101": 2.17, "O92–C97": 3.18}, "stiff_vibrations_per_cm": [1454, 1475, 1495, 3056, 3175, 3196], "bonded_neighbours_Å": {"Hf85": "O93 1.90, O77 1.93, O74 2.04, O69 2.07, F101 2.17", "O92": "Hf84 1.94, Hf87 2.04", "C97": "H99 1.08, H100 1.09, H98 1.09, F101 1.46", "F101": "C97 1.46, Hf85 2.17"}, "bader_charges_e": {"Hf85": 2.64, "O92": -1.29, "C97": 0.4, "F101": -0.7, "sum over the atoms from the gas": 0.02}, "gap_eV": {"r²SCAN+rVV10": 4.2, "HSE06-D3(BJ)": 5.29}, "dipole_e_Å": 0.35, "other_bonds_since_the_reactants": "Hf87–O92 formed, and Hf85–O92 parted"}, {"state": "saddle 2", "is": "a saddle", "energy_eV": -0.61, "lengths_Å": {"F101–C97": 1.69, "Hf85–F101": 2.11, "O92–C97": 2.14}, "imaginary_wavenumber_per_cm": 420, "stiff_vibrations_per_cm": [1304, 1411, 1461, 3070, 3239, 3297], "bonded_neighbours_Å": {"Hf85": "O93 1.90, O77 1.95, O74 2.06, O69 2.10, F101 2.11, C97 2.86", "O92": "Hf84 1.97, Hf87 2.05", "C97": "H99 1.08, H100 1.08, H98 1.08, F101 1.69, Hf85 2.86", "F101": "C97 1.69, Hf85 2.11"}, "bader_charges_e": {"Hf85": 2.64, "O92": -1.23, "C97": 0.25, "F101": -0.64, "sum over the atoms from the gas": -0.08}, "gap_eV": {"r²SCAN+rVV10": 4.19, "HSE06-D3(BJ)": 5.28}, "dipole_e_Å": -0.01, "other_bonds_since_the_reactants": "Hf87–O92 formed, and Hf85–O92 parted"}, {"state": "intermediate 2", "is": "a minimum", "energy_eV": -3.03, "lengths_Å": {"F101–C97": 3.59, "Hf85–F101": 2.02, "O92–C97": 1.43}, "stiff_vibrations_per_cm": [1464, 1487, 1511, 2996, 3071, 3093], "bonded_neighbours_Å": {"Hf85": "O93 1.91, O77 1.97, O69 2.07, O74 2.13, F101 2.02", "O92": "C97 1.43, Hf84 2.07, Hf87 2.23", "C97": "H99 1.09, H100 1.09, H98 1.10, O92 1.43", "F101": "Hf85 2.02, Hf82 2.38"}, "bader_charges_e": {"Hf85": 2.65, "O92": -1.27, "C97": 0.51, "F101": -0.77, "sum over the atoms from the gas": -0.18}, "gap_eV": {"r²SCAN+rVV10": 4.18, "HSE06-D3(BJ)": 5.27}, "dipole_e_Å": 0.08, "other_bonds_since_the_reactants": "Hf82–F101 and Hf87–O92 formed, and Hf85–O92 parted"}, {"state": "the path's end", "is": "a minimum", "energy_eV": -3.14, "lengths_Å": {"F101–C97": 2.94, "Hf85–F101": 1.93, "O92–C97": 1.44}, "stiff_vibrations_per_cm": [1470, 1481, 1501, 3031, 3108, 3122], "bonded_neighbours_Å": {"Hf85": "O93 1.92, O77 1.96, O74 2.08, O69 2.21, F101 1.93", "O92": "C97 1.44, Hf84 2.07, Hf87 2.18", "C97": "H98 1.09, H100 1.09, H99 1.09, O92 1.44", "F101": "Hf85 1.93"}, "bader_charges_e": {"Hf85": 2.67, "O92": -1.26, "C97": 0.51, "F101": -0.75, "sum over the atoms from the gas": -0.14}, "gap_eV": {"r²SCAN+rVV10": 4.22, "HSE06-D3(BJ)": 5.31}, "dipole_e_Å": 0.03, "other_bonds_since_the_reactants": "Hf87–O92 formed, and Hf85–O92 parted"}]}, "structures": {"about": "Positions in Å of the reacting groups and the atoms that hold them, with the vacuum along +z. The minima and saddles are r²SCAN+rVV10's. The slab is periodic in its plane, so two bonded atoms may be printed a cell apart.", "the path's start": "O69 2.85 1.21 13.36; O74 3.16 -1.29 13.93; O77 5.22 1.52 14.29; Hf82 1.59 -2.37 14.87; Hf84 6.70 -2.40 14.81; Hf85 3.95 0.24 15.07; Hf87 -1.14 0.25 15.03; O92 5.57 -1.00 15.65; O93 2.75 1.59 15.93; C97 3.60 -1.63 17.94; H98 3.24 -2.66 17.98; H99 3.25 -1.01 18.76; H100 4.67 -1.57 17.77; F101 2.99 -1.06 16.75", "saddle 1": "O69 2.84 1.23 13.38; O74 3.17 -1.25 14.05; O77 5.18 1.61 14.33; Hf82 1.51 -2.28 14.88; Hf84 6.88 -2.48 14.74; Hf85 3.91 0.35 15.08; Hf87 -1.38 0.26 15.08; O92 6.33 -0.87 15.63; O93 2.68 1.57 15.94; C97 4.37 -1.67 17.87; H98 3.97 -2.67 17.74; H99 4.15 -1.25 18.85; H100 5.41 -1.57 17.58; F101 3.62 -0.85 16.94", "saddle 2": "O69 2.68 1.33 13.37; O74 3.19 -1.19 14.06; O77 5.06 1.54 14.43; Hf82 1.61 -2.36 14.82; Hf84 7.14 -2.64 14.71; Hf85 3.53 0.55 15.12; Hf87 -1.32 0.13 15.13; O92 7.51 -1.16 15.97; O93 2.46 1.83 16.04; C97 5.52 -0.81 16.66; H98 5.28 -1.27 15.72; H99 5.69 -1.47 17.50; H100 5.96 0.18 16.70; F101 3.91 -0.41 16.97", "the path's end": "O69 2.73 1.33 13.34; O74 3.14 -1.20 13.94; O77 5.13 1.54 14.36; Hf82 1.59 -2.36 14.80; Hf84 7.07 -2.67 14.73; Hf85 3.70 0.43 15.11; Hf87 -1.26 0.19 15.07; O92 7.51 -1.15 16.07; O93 2.55 1.68 16.02; C97 7.25 -1.14 17.48; H98 6.38 -1.75 17.71; H99 8.13 -1.52 18.00; H100 7.05 -0.11 17.78; F101 4.53 -0.71 16.42"}, "notes_on_the_results": {"doubts": ["At saddle 1 none of the step's own bonds is clearly forming or breaking: each is either well beyond a bond's length or little changed by the unstable mode, in which O92 moves most. So it's either a very loose saddle or that of another motion on the way, such as a group's turning. Values that rest on it are this path's, and a better path may lie lower."]}, "run_times": ["search for the step's paths with the learned potential PET-MAD and D3(BJ) (101 atoms): 1,129 s on 16 vCPUs (Intel Xeon).", "starts for a second search with the learned potential PET-MAD and D3(BJ) (101 atoms): 238 s on 8 vCPUs (Intel Xeon).", "searches for saddles and their ends with a learned potential, and not DFT (101 atoms): 38 s on one shared H100.", "r²SCAN+rVV10 relaxation, with the learned potential PET-MAD choosing the steps, 9 runs (96 to 101 atoms): 44 to 122 s each on 16 vCPUs (AMD EPYC, AMD EPYC 9755, Intel Xeon 6975P-C).", "r²SCAN+rVV10 single point, with a search for lower electronic states, 18 runs (96 to 101 atoms): 88 to 231 s each on 16 vCPUs (AMD EPYC, AMD EPYC 9755, Intel Xeon 6975P-C).", "r²SCAN+rVV10 relaxation of a molecule in the DFT code, with the learned potential PET-MAD choosing the steps (5 atoms): 12 s on 8 vCPUs (AMD EPYC).", "r²SCAN+rVV10 single point of a molecule in the DFT code, with a search for lower electronic states (5 atoms): 22 s on 8 vCPUs (AMD EPYC).", "r²SCAN+rVV10 search for saddles and their ends in the DFT code, with the learned potential PET-MAD choosing the steps (101 atoms): 660 s on 16 vCPUs (AMD EPYC).", "rev-vdW-DF2 single point, with a search for lower electronic states, 2 runs (96 to 101 atoms): 56 to 95 s each on 16 vCPUs (AMD EPYC, AMD EPYC 9755).", "RPBE single point, with a search for lower electronic states, 2 runs (96 to 101 atoms): 45 to 81 s each on 16 vCPUs (AMD EPYC 9755, Intel Xeon).", "HSE06-D3(BJ) single point, with a search for lower electronic states (101 atoms): 20 s on one H100.", "ωB97M-V single point, with a search for lower electronic states (101 atoms): 51 s on one H100.", "rev-vdW-DF2 single point of a molecule in the DFT code, with a search for lower electronic states (5 atoms): 15 s on 8 vCPUs (AMD EPYC).", "RPBE single point of a molecule in the DFT code, with a search for lower electronic states (5 atoms): 9 s on 8 vCPUs (AMD EPYC).", "HSE06-D3(BJ) single point of a molecule in the DFT code, with a search for lower electronic states (5 atoms): 16 s on 8 vCPUs (AMD EPYC).", "ωB97M-V single point of a molecule in the DFT code, with a search for lower electronic states (5 atoms): 39 s on 8 vCPUs (AMD EPYC).", "HSE06-D3(BJ) single point, with a search for lower electronic states (96 atoms): 21 s on one H200.", "ωB97M-V single point, with a search for lower electronic states (96 atoms): 39 s on one H200.", "rev-vdW-DF2 single points on 3 structures in the DFT code, with a search for lower electronic states (101 atoms): 166 s on 16 vCPUs (AMD EPYC).", "RPBE single points on 3 structures in the DFT code, with a search for lower electronic states (101 atoms): 125 s on 16 vCPUs (AMD EPYC).", "HSE06-D3(BJ) single points on 3 structures in the DFT code, with a search for lower electronic states (101 atoms): 50 s on one H200.", "ωB97M-V single points on 3 structures in the DFT code, with a search for lower electronic states (101 atoms): 127 s on one H200.", "r²SCAN+rVV10 force constants by finite differences in the DFT code, 11 runs (96 to 101 atoms): 586 to 1,371 s each on 16 vCPUs (AMD EPYC, AMD EPYC 9755, Intel Xeon, Intel Xeon 6975P-C).", "r²SCAN+rVV10 force constants by finite differences in the DFT code (5 atoms): 70 s on 8 vCPUs (AMD EPYC).", "r²SCAN+rVV10 search for a saddle and its ends in the DFT code, with the learned potential PET-MAD choosing the steps, 2 runs (101 atoms): 556 to 643 s each on 16 vCPUs (Intel Xeon 6975P-C).", "r²SCAN+rVV10 chain of points between two minima in the DFT code, with the learned potential PET-MAD choosing the steps, 2 runs (101 atoms): 282 to 1,027 s each on 16 vCPUs (AMD EPYC 9755, Intel Xeon 6975P-C).", "rev-vdW-DF2 single points on 6 structures in the DFT code, with a search for lower electronic states (101 atoms): 410 s on 16 vCPUs (Intel Xeon 6975P-C).", "RPBE single points on 6 structures in the DFT code, with a search for lower electronic states (101 atoms): 465 s on 16 vCPUs (AMD EPYC 9755).", "HSE06-D3(BJ) single points on 6 structures in the DFT code, with a search for lower electronic states (101 atoms): 113 s on one H100.", "ωB97M-V single points on 6 structures in the DFT code, with a search for lower electronic states (101 atoms): 323 s on one H100."]}